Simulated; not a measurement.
{"formula": "La2N2Se", "space_group": "C2/c", "property": "band gap", "method": {"name": "HSE06, without phonons or spin–orbit coupling, but for the values that name the coupling", "program": "dft", "known_error": "In our tests on 150 semiconductors to which it gave 1 to 4 eV, HSE06 missed the measured gap by 0.3 eV on average, and was up to about 1 eV too narrow in ionic ones."}, "notes": ["HSE06's band edges were sought on its k-mesh, at points where the ground state's bands lie at or near their edges, and where its own levels pointed to a narrower gap. So a place that symmetry doesn't fix is usually taken from those bands, and is only rough.", "Coordinates of k are in the reciprocal axes of the conventional cell."], "values": {"band_gap_eV": 1.28, "gap_type": "indirect", "valence_top_at": "near k = (1, 0.43, 0)", "conduction_bottom_at": "zone-boundary point k = (1, 0, 0)", "least_direct_gap_eV": 1.39, "least_direct_gap_at": "near k = (1, 0.43, 0)", "band_gap_with_spin_orbit_eV": 1.28}, "structure": {"cell": {"a": 14.236, "b": 4.257, "c": 6.76, "beta": 100.94}, "sites": [["La", "8f", 0.1474, 0.2162, 0.148], ["N", "8f", 0.2226, 0.3677, 0.5305], ["Se", "4e", 0, 0.7237, 0.25]], "relaxed_in": "r²SCAN", "starting_structure": "a calculated one from the Alexandria database"}, "ground_state": {"method": "r²SCAN", "program": "dft", "energy_above_hull_meV_per_atom": 0, "band_gap_eV": 0.86, "magnetic_order": "none"}, "notes_on_the_results": {"notes": ["Spin–orbit coupling doesn't change the gap in r²SCAN on this structure, and so is taken not to change HSE06's."]}, "run_times": {"this_property": ["HSE06 single point with band energies (10 atoms, 80 k-points, bands at 4 k-points): 31 s on 16 vCPUs (AMD EPYC).", "r²SCAN+SOC single point with band energies (10 atoms, 80 k-points, with a search for the band edges over many further k-points): 25 s on 16 vCPUs (AMD EPYC).", "Together these used 15 vCPU-minutes.", "Of these, the runs added for a study of the band edges with spin–orbit coupling (methods run: r²SCAN+SOC) used 6.7 vCPU-minutes.", "A calculation may also rest on runs that weren't added for it."]}}